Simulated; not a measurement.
{"material": "Ag(111) on PtSi(111) (MnP structure)", "family": "metal films on silicides and a germanide", "design": {"metal": "Ag(111)", "substrate": "PtSi(111)"}, "interface": "Ag(111) on PtSi(111) (MnP structure)", "metal_structure": "fcc", "model": "A clean film on a clean face, at 0 K. It is strained to a common cell with at least six of its atoms to a layer, and never to a smaller one or a multiple of that, even where the two lattices match, so it usually meets the face at many different sites. The work of adhesion is the work to part them, or twice the metal's surface energy if that is less. The contact angle follows from it by the Young–Dupré equation.", "method": "r²SCAN+rVV10 with PAW at 450 eV, in the DFT code. The learned potential PET-MAD searched for the face's reconstruction and the film's placing, and DFT relaxed the lowest that it found, with the ceramic's lower half held and the film's outer layers rigid. There is no dipole correction. Each material's crystal and surface energy, and an insulator's band edges, were calculated once beforehand, and aren't among this design's timed runs.", "check_against_measurements": {"summary": "No measurement of wetting was found for these crystals, so the values are unchecked. On insulating oxides and halides, the same method's changes were 0.73 J/m² off, against 0.84 for predicting none.", "properties": {}}, "known_limit": "The work to part is the strained film's, while the metal's surface energy is the unstrained one. The contact angle, the cap on the work of adhesion and any interface energy therefore mix the two, and may be biased where the strain changes the film's area by over 5%, as it does in this cell. The size of that bias wasn't calculated.", "work_of_adhesion_J_per_m2": 2.22, "work_to_part_J_per_m2": 2.22, "work_to_part_before_sides_relax_J_per_m2": 2.35, "work_to_part_by_PET_MAD_J_per_m2": 1.61, "given_back_as_sides_relax_J_per_m2": {"film": 0.07, "ceramic": 0.06}, "contact_angle_degrees": 38, "metal_surface_energy_J_per_m2": 1.24, "ceramic_surface_energy_mean_of_both_faces_J_per_m2": 1.62, "first_layer_above_highest_ceramic_atom_angstrom": 1.9, "first_layer_to_nearest_ceramic_atom": {"Ag–Pt": {"least_angstrom": 2.63, "mean_angstrom": 2.9, "film_atoms": 17, "film_atoms_near_the_least": 14, "near_means_within_angstrom": 0.35}, "Ag–Si": {"least_angstrom": 2.55, "mean_angstrom": 2.81, "film_atoms": 17, "film_atoms_near_the_least": 11, "near_means_within_angstrom": 0.35}}, "in_the_top_angstrom_of_a_cell_of_the_bare_face": "3 Pt and 3 Si", "area_angstrom2": 133.1, "film_principal_strains": [0.0571, 0.0297], "angle_as_laid_between_film_shortest_in_plane_bond_and_face_shortest_repeat_degrees": 7.4, "k_mesh": [3, 2, 1], "crystals": ["PtSi is indexed in Pnma, with a = 5.602 Å, b = 3.598 Å, c = 5.934 Å, as DFT relaxed it. It started from the Crystallography Open Database's entry 2106969, which PET-MAD relaxed first."], "structure_relaxed_by_PET_MAD": {"cell_angstrom": [[-8.603, 6.662, 0.0], [-11.372, -6.662, 0.0], [0.0, 0.0, 29.443]], "elements": ["Pt", "Pt", "Pt", "Si", "Si", "Si", "Pt", "Pt", "Pt", "Si", "Si", "Si", "Si", "Si", "Si", "Pt", "Pt", "Pt", "Si", "Si", "Si", "Pt", "Pt", "Pt", "Pt", "Pt", "Pt", "Si", "Si", "Si", "Pt", "Pt", "Pt", "Si", "Si", "Si", "Si", "Si", "Si", "Pt", "Pt", "Pt", "Si", "Si", "Si", "Pt", "Pt", "Pt", "Pt", "Pt", "Pt", "Si", "Si", "Si", "Pt", "Pt", "Pt", "Si", "Si", "Si", "Si", "Si", "Si", "Pt", "Pt", "Pt", "Si", "Si", "Si", "Pt", "Pt", "Pt", "Pt", "Pt", "Pt", "Si", "Si", "Si", "Pt", "Pt", "Pt", "Si", "Si", "Si", "Si", "Si", "Si", "Pt", "Pt", "Pt", "Si", "Si", "Si", "Pt", "Pt", "Pt", "Ag", "Ag", "Ag", "Ag", "Ag", "Ag", "Ag", "Ag", "Ag", "Ag", "Ag", "Ag", "Ag", "Ag", "Ag", "Ag", "Ag", "Ag", "Ag", "Ag", "Ag", "Ag", "Ag", "Ag", "Ag", "Ag", "Ag", "Ag", "Ag", "Ag", "Ag", "Ag", "Ag", "Ag", "Ag", "Ag", "Ag", "Ag", "Ag", "Ag", "Ag", "Ag", "Ag", "Ag", "Ag", "Ag", "Ag", "Ag", "Ag", "Ag", "Ag", "Ag", "Ag", "Ag", "Ag", "Ag", "Ag", "Ag", "Ag", "Ag", "Ag", "Ag", "Ag", "Ag", "Ag", "Ag", "Ag", "Ag"], "positions_angstrom": [[-5.005, -0.172, 5.5], [-18.321, -0.172, 5.5], [-11.663, -0.172, 5.5], [-9.26, 5.944, 5.728], [-13.974, -0.718, 5.728], [-7.315, -0.718, 5.728], [-9.111, 0.935, 6.179], [-2.453, 0.935, 6.179], [-15.769, 0.935, 6.179], [-7.456, 2.681, 6.113], [-12.17, -3.981, 6.113], [-14.114, 2.681, 6.113], [-11.719, 2.088, 5.836], [-5.06, 2.088, 5.836], [-9.774, -4.574, 5.836], [-10.078, 3.707, 6.345], [-14.792, -2.954, 6.345], [-8.134, -2.954, 6.345], [-3.253, -1.38, 6.524], [-16.57, -1.38, 6.524], [-9.911, -1.38, 6.524], [-5.748, -1.968, 7.447], [-7.693, 4.694, 7.447], [-12.407, -1.968, 7.447], [-13.368, 0.835, 7.76], [-6.71, 0.835, 7.76], [-11.423, -5.827, 7.76], [-9.189, 0.504, 8.471], [-2.531, 0.504, 8.471], [-15.848, 0.504, 8.471], [-11.014, 2.1, 8.751], [-4.355, 2.1, 8.751], [-9.069, -4.562, 8.751], [-9.53, 3.994, 8.802], [-14.244, -2.668, 8.802], [-7.586, -2.668, 8.802], [-13.514, 2.941, 8.902], [-6.855, 2.941, 8.902], [-11.569, -3.721, 8.902], [-3.403, -1.806, 9.015], [-16.719, -1.806, 9.015], [-10.061, -1.806, 9.015], [-5.196, -0.194, 9.291], [-18.512, -0.194, 9.291], [-11.854, -0.194, 9.291], [-1.074, -0.575, 10.049], [-14.39, -0.575, 10.049], [-7.732, -0.575, 10.049], [-8.643, 2.163, 10.392], [-13.377, -4.494, 10.415], [-15.321, 2.163, 10.4], [-11.163, 1.767, 11.152], [-4.478, 1.762, 11.179], [-9.211, -4.884, 11.166], [-12.944, 3.401, 11.387], [-6.268, 3.393, 11.386], [-11.0, -3.266, 11.41], [-2.84, -1.326, 11.571], [-16.158, -1.327, 11.568], [-9.504, -1.326, 11.553], [-8.786, 4.265, 11.599], [-13.527, -2.395, 11.642], [-6.852, -2.387, 11.593], [-5.324, -0.536, 11.679], [-18.658, -0.53, 11.7], [-12.014, -0.536, 11.713], [-7.153, 1.087, 12.016], [-11.895, -5.572, 12.035], [-13.837, 1.094, 12.005], [-9.676, 0.78, 12.732], [-3.009, 0.754, 12.791], [-16.342, 0.774, 12.767], [-10.581, 3.572, 13.015], [-15.342, -3.038, 13.095], [-8.64, -3.025, 13.038], [-13.088, 3.028, 13.826], [-6.41, 3.026, 13.856], [-11.156, -3.621, 13.871], [-8.15, 4.637, 14.111], [-12.889, -2.008, 14.156], [-6.182, -1.986, 14.083], [-11.228, -0.351, 14.375], [-4.464, -0.483, 14.597], [-17.947, -0.299, 14.415], [-2.11, -1.145, 14.487], [-15.546, -1.069, 14.511], [-8.871, -1.09, 14.512], [-7.318, 0.75, 14.378], [-11.999, -5.922, 14.424], [-13.978, 0.768, 14.379], [-9.052, 2.415, 14.754], [-13.771, -4.246, 14.79], [-15.675, 2.483, 14.762], [-11.42, 1.898, 15.044], [-4.708, 1.803, 14.996], [-9.404, -4.704, 15.038], [-12.421, -3.121, 16.863], [-15.397, -3.393, 17.146], [-6.982, 2.679, 16.789], [-5.326, 0.159, 17.071], [-8.26, -0.077, 16.963], [-11.299, -0.313, 16.967], [-14.277, -0.796, 16.833], [-17.292, -1.186, 16.802], [-20.39, -1.55, 16.82], [-9.879, 2.375, 17.205], [-13.26, 1.902, 17.062], [-16.163, 1.49, 17.099], [-10.767, -5.575, 17.148], [-13.722, -5.89, 16.93], [-11.951, 4.558, 16.751], [-6.476, -2.46, 16.908], [-9.496, -2.66, 16.938], [-10.845, -3.739, 19.277], [-13.795, -4.174, 19.3], [-16.863, -4.574, 19.271], [-3.637, -0.28, 19.274], [-6.684, -0.713, 19.316], [-9.698, -1.01, 19.273], [-12.709, -1.421, 19.228], [-15.737, -1.74, 19.294], [-18.741, -2.233, 19.138], [-8.388, 1.674, 19.338], [-11.533, 1.346, 19.305], [-14.554, 0.907, 19.326], [-17.626, 0.496, 19.299], [-12.064, -6.576, 19.314], [-10.401, 4.097, 19.291], [-13.394, 3.699, 19.231], [-7.845, -3.387, 19.288], [-9.221, -4.409, 21.59], [-12.24, -4.8, 21.59], [-15.258, -5.192, 21.59], [-2.025, -0.882, 21.59], [-5.044, -1.274, 21.59], [-8.063, -1.665, 21.59], [-11.082, -2.057, 21.59], [-14.101, -2.449, 21.59], [-17.12, -2.841, 21.59], [-6.906, 1.078, 21.59], [-9.924, 0.686, 21.59], [-12.943, 0.294, 21.59], [-15.962, -0.098, 21.59], [-18.981, -0.49, 21.59], [-8.767, 3.429, 21.59], [-11.786, 3.037, 21.59], [-14.805, 2.645, 21.59], [-12.474, -3.102, 23.943], [-15.493, -3.494, 23.943], [-7.14, 2.776, 23.943], [-5.279, 0.424, 23.943], [-8.298, 0.033, 23.943], [-11.316, -0.359, 23.943], [-14.336, -0.751, 23.943], [-17.354, -1.143, 23.943], [-20.373, -1.535, 23.943], [-10.159, 2.384, 23.943], [-13.178, 1.992, 23.943], [-16.197, 1.6, 23.943], [-10.613, -5.454, 23.943], [-13.632, -5.846, 23.943], [-12.02, 4.735, 23.943], [-6.436, -2.319, 23.943], [-9.455, -2.71, 23.943]]}, "structure_relaxed_by_DFT": {"cell_angstrom": [[-8.603, 6.662, 0.0], [-11.372, -6.662, 0.0], [0.0, 0.0, 29.443]], "elements": ["Pt", "Pt", "Pt", "Si", "Si", "Si", "Pt", "Pt", "Pt", "Si", "Si", "Si", "Si", "Si", "Si", "Pt", "Pt", "Pt", "Si", "Si", "Si", "Pt", "Pt", "Pt", "Pt", "Pt", "Pt", "Si", "Si", "Si", "Pt", "Pt", "Pt", "Si", "Si", "Si", "Si", "Si", "Si", "Pt", "Pt", "Pt", "Si", "Si", "Si", "Pt", "Pt", "Pt", "Pt", "Pt", "Pt", "Si", "Si", "Si", "Pt", "Pt", "Pt", "Si", "Si", "Si", "Si", "Si", "Si", "Pt", "Pt", "Pt", "Si", "Si", "Si", "Pt", "Pt", "Pt", "Pt", "Pt", "Pt", "Si", "Si", "Si", "Pt", "Pt", "Pt", "Si", "Si", "Si", "Si", "Si", "Si", "Pt", "Pt", "Pt", "Si", "Si", "Si", "Pt", "Pt", "Pt", "Ag", "Ag", "Ag", "Ag", "Ag", "Ag", "Ag", "Ag", "Ag", "Ag", "Ag", "Ag", "Ag", "Ag", "Ag", "Ag", "Ag", "Ag", "Ag", "Ag", "Ag", "Ag", "Ag", "Ag", "Ag", "Ag", "Ag", "Ag", "Ag", "Ag", "Ag", "Ag", "Ag", "Ag", "Ag", "Ag", "Ag", "Ag", "Ag", "Ag", "Ag", "Ag", "Ag", "Ag", "Ag", "Ag", "Ag", "Ag", "Ag", "Ag", "Ag", "Ag", "Ag", "Ag", "Ag", "Ag", "Ag", "Ag", "Ag", "Ag", "Ag", "Ag", "Ag", "Ag", "Ag", "Ag", "Ag", "Ag"], "positions_angstrom": [[-5.005, -0.172, 5.5], [-18.321, -0.172, 5.5], [-11.663, -0.172, 5.5], [-9.26, 5.944, 5.728], [-13.974, -0.718, 5.728], [-7.315, -0.718, 5.728], [-9.111, 0.935, 6.179], [-2.453, 0.935, 6.179], [-15.769, 0.935, 6.179], [-7.456, 2.681, 6.113], [-12.17, -3.981, 6.113], [-14.114, 2.681, 6.113], [-11.719, 2.088, 5.836], [-5.06, 2.088, 5.836], [-9.774, -4.574, 5.836], [-10.078, 3.707, 6.345], [-14.792, -2.954, 6.345], [-8.134, -2.954, 6.345], [-3.253, -1.38, 6.524], [-16.57, -1.38, 6.524], [-9.911, -1.38, 6.524], [-5.748, -1.968, 7.447], [-7.693, 4.694, 7.447], [-12.407, -1.968, 7.447], [-13.368, 0.835, 7.76], [-6.71, 0.835, 7.76], [-11.423, -5.827, 7.76], [-9.189, 0.504, 8.471], [-2.531, 0.504, 8.471], [-15.848, 0.504, 8.471], [-11.014, 2.1, 8.751], [-4.355, 2.1, 8.751], [-9.069, -4.562, 8.751], [-9.53, 3.994, 8.802], [-14.244, -2.668, 8.802], [-7.586, -2.668, 8.802], [-13.514, 2.941, 8.902], [-6.855, 2.941, 8.902], [-11.569, -3.721, 8.902], [-3.403, -1.806, 9.015], [-16.719, -1.806, 9.015], [-10.061, -1.806, 9.015], [-5.196, -0.194, 9.291], [-18.512, -0.194, 9.291], [-11.854, -0.194, 9.291], [-1.074, -0.575, 10.049], [-14.39, -0.575, 10.049], [-7.732, -0.575, 10.049], [-8.65, 2.177, 10.388], [-13.382, -4.482, 10.407], [-15.315, 2.178, 10.39], [-11.181, 1.798, 11.136], [-4.49, 1.792, 11.158], [-9.228, -4.852, 11.149], [-12.964, 3.412, 11.391], [-6.281, 3.406, 11.378], [-11.023, -3.255, 11.401], [-2.864, -1.312, 11.542], [-16.181, -1.305, 11.545], [-9.534, -1.306, 11.525], [-8.806, 4.269, 11.598], [-13.546, -2.389, 11.637], [-6.876, -2.376, 11.589], [-5.354, -0.512, 11.658], [-18.683, -0.518, 11.67], [-12.044, -0.518, 11.689], [-7.184, 1.091, 11.973], [-11.92, -5.57, 11.997], [-13.872, 1.092, 11.975], [-9.735, 0.784, 12.732], [-3.06, 0.755, 12.778], [-16.403, 0.776, 12.76], [-10.631, 3.579, 12.988], [-15.379, -3.04, 13.052], [-8.689, -3.022, 13.0], [-13.127, 3.032, 13.822], [-6.454, 3.034, 13.828], [-11.183, -3.622, 13.858], [-8.221, 4.628, 14.055], [-12.941, -2.027, 14.104], [-6.24, -1.998, 14.032], [-11.295, -0.368, 14.364], [-4.541, -0.474, 14.558], [-18.01, -0.328, 14.421], [-2.169, -1.141, 14.456], [-15.586, -1.077, 14.481], [-8.899, -1.089, 14.479], [-7.344, 0.746, 14.304], [-12.035, -5.932, 14.347], [-14.013, 0.754, 14.312], [-9.087, 2.399, 14.68], [-13.812, -4.254, 14.739], [-15.714, 2.467, 14.69], [-11.455, 1.879, 14.997], [-4.765, 1.82, 14.958], [-9.43, -4.728, 14.979], [-12.432, -3.084, 16.805], [-15.373, -3.377, 17.077], [-6.971, 2.658, 16.765], [-5.323, 0.162, 17.018], [-8.25, -0.082, 16.893], [-11.271, -0.303, 16.938], [-14.26, -0.782, 16.781], [-17.298, -1.195, 16.782], [-20.367, -1.548, 16.785], [-9.85, 2.375, 17.109], [-13.268, 1.9, 16.988], [-16.148, 1.487, 17.015], [-10.818, -5.555, 17.053], [-13.701, -5.874, 16.873], [-11.931, 4.582, 16.743], [-6.455, -2.455, 16.845], [-9.494, -2.662, 16.852], [-10.843, -3.727, 19.166], [-13.776, -4.17, 19.2], [-16.846, -4.569, 19.172], [-3.625, -0.282, 19.178], [-6.687, -0.716, 19.214], [-9.685, -1.017, 19.177], [-12.708, -1.412, 19.141], [-15.728, -1.729, 19.192], [-18.735, -2.236, 19.069], [-8.378, 1.675, 19.23], [-11.525, 1.358, 19.199], [-14.553, 0.912, 19.222], [-17.638, 0.503, 19.177], [-12.059, -6.581, 19.211], [-10.386, 4.091, 19.18], [-13.395, 3.705, 19.136], [-7.839, -3.39, 19.177], [-9.219, -4.406, 21.44], [-12.238, -4.798, 21.44], [-15.257, -5.19, 21.44], [-2.023, -0.88, 21.44], [-5.042, -1.271, 21.44], [-8.061, -1.663, 21.44], [-11.08, -2.055, 21.44], [-14.099, -2.447, 21.44], [-17.118, -2.839, 21.44], [-6.904, 1.08, 21.44], [-9.923, 0.688, 21.44], [-12.942, 0.296, 21.44], [-15.96, -0.096, 21.44], [-18.979, -0.488, 21.44], [-8.765, 3.431, 21.44], [-11.784, 3.039, 21.44], [-14.803, 2.647, 21.44], [-12.472, -3.1, 23.793], [-15.491, -3.492, 23.793], [-7.138, 2.778, 23.793], [-5.277, 0.427, 23.793], [-8.296, 0.035, 23.793], [-11.315, -0.357, 23.793], [-14.334, -0.749, 23.793], [-17.353, -1.141, 23.793], [-20.372, -1.533, 23.793], [-10.157, 2.386, 23.793], [-13.176, 1.994, 23.793], [-16.195, 1.602, 23.793], [-10.611, -5.451, 23.793], [-13.63, -5.843, 23.793], [-12.018, 4.737, 23.793], [-6.434, -2.316, 23.793], [-9.453, -2.708, 23.793]]}, "run_times": ["search of a film's placings with PET-MAD (164 atoms): 83 s on 16 vCPUs (AMD EPYC).", "r²SCAN+rVV10 relaxation of a slab, 5 runs (68 to 164 atoms): 104 to 354 s each on 16 vCPUs (AMD EPYC)."]}